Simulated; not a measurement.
{"formula": "La2CoIrO6", "space_group": "P2_1/c", "property": "orbital make-up of the electronic states", "method": {"name": "r²SCAN+U (U = 2.3 eV on Co), with Löwdin's projections of the states", "program": "our DFT code", "known_error": "In our tests on eleven compounds of Cr to Ni, VASP's U, which acts on other orbitals than our DFT code's, gave the d states 1 to 9 points more of the valence edge, in one made the lowest empty state another band's, and moved the d states' centre up by up to 0.4 eV and the anion's p down by up to 0.6 in the five where those were compared, while another choice of orbitals often changes a share by 10 to 60% of itself."}, "notes": ["Our DFT code projects the states on free atoms' orbitals, made orthogonal by Löwdin's method, and our own script averages over energy, so counts and shares are approximate.", "A shell's centre is the mean energy of the middle 80% of its filled states, over all its element's atoms, and its marks are the means around their 10% and 90% points. Its count includes its share of the bonds, so a formally empty shell has one too.", "What a shell has below the lowest energy that is counted, as in the 2s bands of N, O and F, is left out, so its count can be short.", "Energies are from the valence-band top, and states are counted down to −12 eV. A shell may have gaps between its marks, so its centre is a mean and needn't be a level. Weight in a distant band can pull a mark far out, and the centre too.", "The U lowers the filled states of the shell that it acts on and raises the empty ones, so these figures depend on its size.", "The shares of the highest filled and the lowest empty state are means over any states that are degenerate with them. Those within 0.3 eV can differ, since a flatter band nearby can outweigh that state.", "The rest of the states lies in shells that aren't named, such as most elements' outer s, or in no orbital, as between the atoms. Most metals' empty p shells aren't projected on, so their neighbours' counts and shares take in part of that weight.", "The d shell of La is wide enough to take in part of the neighbours' states, so its weight in the filled states can be too high.", "The f shell of La is empty in the free atom, so its count is mixed in from other states, and its weight in the filled states depends much on the projection.", "These states are calculated without spin–orbit coupling, which would split Ir 5d, and could mix or swap the make-up of the band edges.", "The remaining notes are on the crystal's structure and ground state.", "The ground state's two gaps alone don't show whether spin–orbit coupling has inverted the bands.", "The magnetic orders were compared without spin–orbit coupling, which is strong on Ir, and can change which is lowest.", "r²SCAN+U can choose the wrong magnetic order, or give one to a crystal that really has none."], "caution": "The crystal's structure or ground state is in some doubt; see the notes after the results.", "values": {"filled_shells": {"La 5d": {"electrons_per_atom": 1.1, "centre_eV": -4.23, "lower_mark_eV": -6.3, "upper_mark_eV": -1.6}, "La 4f": {"electrons_per_atom": 0.2, "centre_eV": -3.03, "lower_mark_eV": -5.5, "upper_mark_eV": -0.7}, "Co 3d": {"electrons_per_atom": 7.1, "centre_eV": -3.55, "lower_mark_eV": -6.2, "upper_mark_eV": -1.2}, "Ir 5d": {"electrons_per_atom": 6.7, "centre_eV": -3.38, "lower_mark_eV": -6.5, "upper_mark_eV": -0.2}, "O 2p": {"electrons_per_atom": 4.9, "centre_eV": -3.81, "lower_mark_eV": -6.3, "upper_mark_eV": -1.5}}, "shares_within_0.3_eV_of_the_valence_band_top_percent": {"Ir 5d": 53, "O 2p": 36, "Co 3d": 5, "La 5d": 3, "La 4f": 1, "the rest": 2}, "shares_within_0.3_eV_of_the_conduction_band_bottom_percent": {"Ir 5d": 56, "O 2p": 33, "Co 3d": 4, "La 5d": 3, "La 4f": 2, "the rest": 2}, "shares_of_the_highest_filled_state_percent": {"Ir 5d": 55, "O 2p": 36, "La 5d": 3, "Co 3d": 2, "La 4f": 1, "the rest": 2}, "shares_of_the_lowest_empty_state_percent": {"Ir 5d": 62, "O 2p": 29, "La 5d": 5, "La 4f": 1, "the rest": 2}, "other_spins_edge_below_the_valence_band_top_eV": 0.02, "other_spins_edge_above_the_conduction_band_bottom_eV": 2.4, "top_and_bottom_have_opposite_spins": false}, "structure": {"cell": {"a": 5.503, "b": 5.816, "c": 9.534, "beta": 124.43}, "sites": [["La", "4e", 0.231, 0.0554, 0.7475], ["Co", "2a", 0, 0, 0], ["Ir", "2d", 0.5, 0, 0.5], ["O", "4e", 0.1558, 0.2024, 0.4516], ["O", "4e", 0.2677, 0.7074, 0.4576], ["O", "4e", 0.3365, 0.0233, 0.253]], "relaxed_in": "r²SCAN+U (U = 2.3 eV on Co)", "starting_structure": "a calculated one from the Materials Project"}, "ground_state": {"method": "r²SCAN+U", "program": "our DFT code", "energy_above_hull_meV_per_atom": 0, "magnetic_order": "ferromagnetic"}, "notes_on_the_results": {"notes": ["The remaining notes are on the crystal's structure and ground state.", "The electrons with a U may settle in several states, and this is the lowest that a search found in this cell.", "The crystal has moments on Ir, which has no U, and in our tests on such compounds so narrow a gap in r²SCAN+U was typically a seventh of HSE06's."]}, "run_times": {"this_property": ["Our DFT code, r²SCAN+U single point with density of states (20 atoms, 120 k-points, 700-point k-mesh for the density of states, spin-polarised): 65 s on 16 vCPUs (AMD EPYC)."]}}